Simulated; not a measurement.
{"formula": "Sc2FeInC", "space_group": "P4/mmm", "property": "magnetic moments under pressure", "method": {"name": "r²SCAN, from cells of slightly less and more volume with the shape and atoms relaxed, at 0 K", "program": "dft", "known_error": "In our tests of r²SCAN on three strongly magnetic metals, the net moment's fall with pressure was within 12% of the measured one in two of them, but three times too small in YFe₂, and in 29 crystals whose d ln m/d ln V was 1 or more, another meta-GGA found no magnetic order in half, and typically differed by a factor of two in the rest."}, "notes": ["The remaining notes are on the crystal's structure and ground state.", "r²SCAN puts the magnetic metals Cr, Fe and Co too low in energy beside many of their compounds, so one that has been made can seem unstable, most of all where that element is among its competing phases.", "r²SCAN can give a metal moments that are too large, or that the real one lacks, and can choose the wrong order."], "values": {"log_moment_slope_with_log_volume": 0.97, "hydrostatic_bulk_modulus_GPa": 110}, "structure": {"cell": {"a": 4.636, "c": 3.801}, "sites": [["Sc", "2e", 0, 0.5, 0.5], ["Fe", "1a", 0, 0, 0], ["In", "1c", 0.5, 0.5, 0], ["C", "1b", 0, 0, 0.5]], "relaxed_in": "r²SCAN", "starting_structure": "a calculated one from the Alexandria database"}, "ground_state": {"method": "r²SCAN", "program": "dft", "energy_above_hull_meV_per_atom": 50, "magnetic_order": "antiferromagnetic"}, "notes_on_the_results": {"notes": ["With 2% less and more volume (steps of 0.02 in ln V), and the shape and atoms relaxed, in the same magnetic order, the pressure changes by +2.29 and −2.11 GPa, which is a bulk modulus of 110 GPa. Each 1% of volume changes a by 0.37% and c by 0.25%.", "The integral of the spin density's size, which is 0.56 μB per atom, changes by −1.98% when squeezed and by +1.90% when stretched, so d ln m/d ln V is 0.97."]}, "run_times": {"this_property": ["r²SCAN relaxation in a fixed cell, 5 runs (10 atoms, 576 k-points, spin-polarised, 1 step): 12 to 18 s each on 16 vCPUs, summing to 76 s."]}}